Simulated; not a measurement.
{"series": "Sc(Me-amd)3* → Sc(Me-amd)2* + Me-amd* (Me-amd is N,N'-dimethylacetamidinate, C4H9N2), on the clean faces of conductors", "what_changes": "the face", "about": "These values are gathered from the members' own records, and the series may have further members that aren't given here. A pair of members is compared in the methods that have both. The methods disagree on it if two put it in opposite orders, each by more than any stated margin, and it's otherwise too close to tell if one is within that margin. Signs are counted likewise. A percentage is null where the mean size is within the margin. Agreement between methods doesn't show that they're right.", "quantities": [{"quantity": "the reaction's energy, in eV", "methods_and_checks": ["Plane-wave PAW DFT. rev-vdW-DF2 made the structures and vibrations, from starts that learned potentials proposed, and r²SCAN+rVV10, optB88-vdW and RPBE are single points on those structures. optB88-vdW is close kin to rev-vdW-DF2, so their agreement shows little, and RPBE has no dispersion, so it binds large fragments too weakly. A star marks what is adsorbed. Each fragment is alone in its cell on a clean face, where a film that grows is crowded and rough. Energies are electronic, with no zero-point energy unless they say so. Against 9 binding energies of H, O and small molecules on Ru, Rh and Ir, derived from measurements, the mean absolute error was 0.33 eV (29% of the mean size) in rev-vdW-DF2, 0.49 (43%) in r²SCAN+rVV10, 0.33 (29%) in optB88-vdW and 0.29 (25%) in RPBE. In rev-vdW-DF2, all of them were too strong. RPBE's error is mostly that of NH₃ and two alkanes, which it binds too weakly or not at all. In rev-vdW-DF2, 7 differences between them of over 0.2 eV (0.61 on average) were 25% off, and 100% had the right sign. So rev-vdW-DF2 missed our pass mark (0.2 eV and 25%, with differences under 50% off and 85% right in sign). Trends between faces are barely tested. No measured case had a halogen, a precursor or a large ligand, or was on Mo or a compound. In all 26 whole reactions that were checked against tabulated enthalpies (of metal halides, carbonyls and RuO₄), all four methods put the way from the gaseous precursor to the film too far uphill, by a mean 1.6 to 1.9 eV a molecule (47% to 57% of the mean size). Their spread doesn't show this error, and how it's shared among the steps is unknown."], "members": [{"member": "Al₃Sc(111)", "rev-vdW-DF2": -0.33, "r²SCAN+rVV10": -0.36, "optB88-vdW": -0.28, "RPBE": -0.38}, {"member": "ScSi(010)", "rev-vdW-DF2": -0.8, "r²SCAN+rVV10": -0.72, "optB88-vdW": -0.76, "RPBE": -1.05}], "agreement": {"margin": 0.05, "all methods but RPBE": {"on_each_member's_sign": {"agree": 2, "disagree": 0}, "on_each_pair's_order": {"agree": 1, "disagree": 0}}, "all methods": {"on_each_member's_sign": {"agree": 2, "disagree": 0}, "on_each_pair's_order": {"agree": 1, "disagree": 0}}, "r²SCAN+rVV10 against rev-vdW-DF2": {"on_each_member's_sign": {"agree": 2, "disagree": 0}, "on_each_pair's_order": {"agree": 1, "disagree": 0}, "mean_difference": 0.025, "mean_absolute_difference_as_percent_of_the_mean_size": 9.7, "mean_absolute_difference_in_changes_between_members_as_percent_of_their_mean_size": 23.4}, "optB88-vdW against rev-vdW-DF2": {"on_each_member's_sign": {"agree": 2, "disagree": 0}, "on_each_pair's_order": {"agree": 1, "disagree": 0}, "mean_difference": 0.045, "mean_absolute_difference_as_percent_of_the_mean_size": 8.0, "mean_absolute_difference_in_changes_between_members_as_percent_of_their_mean_size": 2.1}, "RPBE against rev-vdW-DF2": {"on_each_member's_sign": {"agree": 2, "disagree": 0}, "on_each_pair's_order": {"agree": 1, "disagree": 0}, "mean_difference": -0.15, "mean_absolute_difference_as_percent_of_the_mean_size": 26.5, "mean_absolute_difference_in_changes_between_members_as_percent_of_their_mean_size": 42.6}}}, {"quantity": "the barrier, as the rise from the reactants to the highest of them, the top and the products, in eV", "methods_and_checks": ["Plane-wave PAW DFT. rev-vdW-DF2 made the structures and vibrations, from starts that learned potentials proposed, and r²SCAN+rVV10, optB88-vdW and RPBE are single points on those structures. optB88-vdW is close kin to rev-vdW-DF2, so their agreement shows little, and RPBE has no dispersion, so it binds large fragments too weakly. A star marks what is adsorbed. Each fragment is alone in its cell on a clean face, where a film that grows is crowded and rough. Energies are electronic, with no zero-point energy unless they say so. Against 15 barriers of small molecules on Ru, Rh, Ir and NiAl, derived from measurements (three are those of functionals that match molecular beams, one of them RPBE), the mean absolute error was 0.41 eV (46% of the mean size) in rev-vdW-DF2, 0.50 (55%) in r²SCAN+rVV10, 0.35 (39%) in optB88-vdW and 0.16 (18%) in RPBE. On average rev-vdW-DF2 put the 7 from the gas 0.56 eV (77%) too low, the 5 splittings on the surface 0.29 eV (31%) too low and the 3 recombinations 0.28 eV (22%) too high. In rev-vdW-DF2, 29 differences between them of over 0.2 eV (0.87 on average) were 58% off, and 86% had the right sign. So rev-vdW-DF2 missed our pass mark (0.2 eV and 25%, with differences under 50% off and 85% right in sign). RPBE met it. Trends between faces are barely tested. No measured case had a halogen, a precursor or a large ligand, or was on Mo or a silicide. In all 26 whole reactions that were checked against tabulated enthalpies (of metal halides, carbonyls and RuO₄), all four methods put the way from the gaseous precursor to the film too far uphill, by a mean 1.6 to 1.9 eV a molecule (47% to 57% of the mean size). Their spread doesn't show this error, and how it's shared among the steps is unknown."], "members": [{"member": "Al₃Sc(111)", "rev-vdW-DF2": 0.18, "r²SCAN+rVV10": 0.21, "optB88-vdW": 0.17, "RPBE": 0.14}, {"member": "ScSi(010)", "rev-vdW-DF2": 0.88, "r²SCAN+rVV10": 0.92, "optB88-vdW": 0.85, "RPBE": 0.87}], "agreement": {"margin": 0.05, "all methods but RPBE": {"on_each_member's_sign": {"agree": 2, "disagree": 0}, "on_each_pair's_order": {"agree": 1, "disagree": 0}}, "all methods": {"on_each_member's_sign": {"agree": 2, "disagree": 0}, "on_each_pair's_order": {"agree": 1, "disagree": 0}}, "r²SCAN+rVV10 against rev-vdW-DF2": {"on_each_member's_sign": {"agree": 2, "disagree": 0}, "on_each_pair's_order": {"agree": 1, "disagree": 0}, "mean_difference": 0.035, "mean_absolute_difference_as_percent_of_the_mean_size": 6.6, "mean_absolute_difference_in_changes_between_members_as_percent_of_their_mean_size": 1.4}, "optB88-vdW against rev-vdW-DF2": {"on_each_member's_sign": {"agree": 2, "disagree": 0}, "on_each_pair's_order": {"agree": 1, "disagree": 0}, "mean_difference": -0.02, "mean_absolute_difference_as_percent_of_the_mean_size": 3.8, "mean_absolute_difference_in_changes_between_members_as_percent_of_their_mean_size": 2.9}, "RPBE against rev-vdW-DF2": {"on_each_member's_sign": {"agree": 2, "disagree": 0}, "on_each_pair's_order": {"agree": 1, "disagree": 0}, "mean_difference": -0.025, "mean_absolute_difference_as_percent_of_the_mean_size": 4.7, "mean_absolute_difference_in_changes_between_members_as_percent_of_their_mean_size": 4.3}}}]}